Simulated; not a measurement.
{"formula": "Y2Cu3In", "space_group": "Fmmm", "property": "optical response and colour of a metal", "method": {"name": "r²SCAN", "program": "dft", "known_error": "In our tests on 21 metals, its reflectance near 633 nm missed the measured one by 4 percentage points in the median, but by 19 to 28 in copper, TiN and AuAl₂, and in an earlier test by 38 in VN."}, "notes": ["The spectrum is that of independent particles, without local fields or spin–orbit coupling. The free electrons' damping isn't calculated, but taken as 0.1 eV. The transitions between bands are smeared by 0.1 eV, and their lifetimes, which would smooth peaks and dips, are left out.", "A reflectance is a flat surface's at normal incidence, and the colour is that of its mirror reflection in daylight. They and ε are means over polarisations. The film is free-standing and has that mean ε, and the sunlight is AM1.5G. The sphere is far smaller than the wavelength, and a value for a range is a mean over photon energy.", "r²SCAN puts the filled d bands of Cu too high, so any transitions from them begin too low, in a true metal by some tenths of an eV.", "The lowest plasmon is taken as the first energy at which ε₁ rises through zero with an ε₂ under 2, or under 5 if that zero is sharp. The strongest peak of energy loss can lie far higher. Over 8 eV ε₁ often grazes zero, so the plasmon can be many eV wide, and another zero could have counted. Its energy hasn't been tested against measurement."], "values": {"unscreened_plasma_energy_of_free_electrons_eV": 4.41, "least_unscreened_plasma_energy_over_polarisations_eV": 4.27, "polarisation_of_plasmon_and_onset": "none, as they are those of the mean ε", "lowest_plasmon_eV": 12.4, "interband_onset_eV": null, "reflectance_percent": {"450 nm": 39, "550 nm": 64, "633 nm": 72, "650 nm": 73}, "permittivity_at_633_nm": {"ε1": -11, "ε2": 9.1}, "interband_ε2": {"0.5 eV": 82, "0.75 eV": 54, "1 eV": 30, "1.25 eV": 18, "1.5 eV": 15, "2 eV": 8.3, "3 eV": 6.3, "5 eV": 6.6}, "plasmonic_quality_−ε1/ε2_at_633_nm": 1.2, "colour_CIELAB": {"L*": 83, "a*": 1, "b*": 23, "C*": 23}, "sunlight_absorbed_by_an_opaque_piece_percent": 32, "daylight_through_a_10_nm_film_percent": 48, "width_of_hyperbolic_range_eV": 0.0, "absorption_of_a_small_sphere_in_water_um2_per_um3": {"400 to 700 nm": 34, "700 to 1350 nm": 4.5}, "mean_interband_ε2_from_800_to_2500_nm": 36}, "structure": {"cell": {"a": 7.268, "b": 8.804, "c": 15.165}, "sites": [["Y", "8f", 0.25, 0.25, 0.25], ["Y", "8g", 0.2362, 0, 0], ["Cu", "8i", 0, 0, 0.162], ["Cu", "16m", 0, 0.2426, 0.0808], ["In", "8i", 0, 0, 0.3352]], "relaxed_in": "r²SCAN", "starting_structure": "a calculated one from the Alexandria database"}, "ground_state": {"method": "r²SCAN", "program": "dft", "energy_above_hull_meV_per_atom": 103, "magnetic_order": "none"}, "notes_on_the_results": {"notes": ["The free electrons' plasma energy is 4.41 eV (4.3 along a, 4.3 along b and 4.7 along c). The mean ε₁ first rises through zero at 3.32 eV, but with an ε₂ of 5.7 that is too damped to count as a plasmon. The lowest zero that is sharp, or has little loss, is the plasmon at 12.40 eV.", "Up to 8 eV, the mean ε₂ of the transitions between bands has a local peak of 7.4 at 4.2 eV. It is already over 1 at 0.3 eV, the lowest energy that is looked at, so no onset is given. A clear window, in which it stays under 1 just above the plasmon, is looked for only where the plasmon lies under 5 eV.", "At 633 nm, by axis, ε is −10 + 14i along a, −11 + 6.7i along b and −10 + 6.6i along c. Depending on the polarisation, it reflects 65% along a, 76% along b and 75% along c, a contrast of 11 points.", "Between 0.5 and 5 eV, a small sphere of it in water absorbs with its most prominent peak at 2.49 eV, where its cross-section for each volume is 50 μm² per μm³ and ε is −3.4 + 4.5i for the polarisation that absorbs most. By 5 eV that cross-section has risen further, to 66. The sphere's plasmon needs ε₁ near −3.5 and a small ε₂.", "From 3.19 eV to 5.36 eV, ε₁ is negative for one polarisation and positive for another, and that is the widest of several such stretches. But to count as hyperbolic it has to be larger in size than ε₂ in both, and no such range is 0.05 eV wide. Within that stretch it comes nearest at 4.28 eV, where ε is −1.4 + 6.2i along a, 1.0 + 8.6i along b and 2.2 + 7.5i along c."]}, "run_times": {"this_property": ["r²SCAN single point with independent-particle optics (12 atoms, 256 k-points, 184 bands, k·p interpolation between the k-points): 5.3 min on 4 vCPUs (Intel Xeon)."]}}